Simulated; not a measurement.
{"material": "amorphous Si₀.₇Nd₀.₃O₁.₈₅ on 4H-SiC", "family": "amorphous insulators on GaN and silicon carbide", "design": {"channel": "4H-SiC", "host": "Si", "guest": "Nd", "share": 0.3, "nitrogen": 0}, "what": "one periodic stack of amorphous Si₀.₇Nd₀.₃O₁.₈₅ and 4H-SiC(0001), with two interfaces", "formula": "Nd10C120H24O75Si144", "method": "Quenched from the melt with the learned potential PET-MAD, and partly relaxed in r²SCAN (our DFT code) with the channel's inner planes held. The barriers use this stack's line-up, HSE06 edges for the channel, and dielectric-dependent PBE0 edges for the vibrating glass. The channel is two mirrored halves, whose backs are capped with hydrogen and face each other across a gap.", "check_against_measurements": {"summary": "Barriers for holes were compared with 18 photoemission values from three groups, mostly of simple oxides on GaN. A change of insulator within one group's values was 0.63 eV off, against 1.03 eV for predicting no change, but among the metal oxides alone it was hardly better than predicting no change. Barriers for electrons failed the same check (1.6 eV off, no better than no change), and oxynitrides, the interface's own dipole and the other properties are unchecked.", "properties": {"barrier for holes": {"bar": "missed, with an error in a change of 0.63 eV, where 0.5 was allowed and predicting no change gives 1.03", "least_change_taken_as_resolved": "0.65 eV"}}, "failed": {"barrier for electrons": "an error in a change of 1.63 eV, against a bar of 0.50 and 1.60 for predicting no change"}}, "known_limit": "Against 12 measured cases on GaN and SiC, ten of this method's conduction edges were within about 0.8 eV, as often high as low. MgO's was about 3 eV too low, and that of an oxide of Al and Ti 1.5 eV too high. So a change in the barrier for electrons between insulators was no better than predicting none. Where our DFT code holds a lanthanide's 4f shell in the core, it uses pslibrary's PAW files with an added f projector. That projector was set by agreement with VASP, so a repeat in VASP isn't wholly independent.", "caveats": ["The learned potential treated Nd as La. DFT has Nd with its 4f shell in the core, so the edges leave out any 4f levels.", "By our own rule, a cell is partly crystallised if its cations' strongest Bragg peak is over half a perfect crystal's. Glassy ones have 0.15 to 0.4 of it, and some lie between.", "The hybrid's gaps of these glasses can miss those of real films by about 2 eV either way. Silica's is 9.9 eV against a measured 8.9 (Afanas'ev and Stesmans, 2000), and MgO's barriers on GaN are 2.3 eV for holes and 0.1 for electrons, against a measured 1.2 and 2.8 (Supardan and colleagues, 2019)."], "against_photoemission": "This very pair wasn't compared. In the check's SiO₂ on 4H-SiC, the insulator's conduction edge over the channel's valence edge is 0.13 eV above one group's measured value, and the barrier for holes is 0.88 eV above one group's measured value. This design may miss by another amount.", "quench_ps": 13.8, "partly_crystallised": false, "strongest_bragg_peak_of_the_cations": 0.229, "barriers_ev": {"electrons": 2.886, "holes": 1.77}, "r2scan_gap_at_one_k_point_ev": 1.786, "largest_force_left_ev_angstrom": 0.117, "structure_from_learned_potential": {"lattice_angstrom": [[9.228, 5.328, 0.0], [-9.228, 5.328, 0.0], [0.0, 0.0, 45.081]], "sites_fractional": [["Si", 0.9901, 0.5007, 0.6083], ["Si", 0.1629, 0.8333, 0.6109], ["Si", 0.0007, 0.0014, 0.6073], ["Si", 0.1658, 0.3367, 0.6068], ["Si", 0.3309, 0.668, 0.6066], ["Si", 0.3336, 0.1699, 0.5999], ["Si", 0.5011, 0.5058, 0.6106], ["Si", 0.6638, 0.833, 0.6064], ["Si", 0.5024, 0.0002, 0.6079], ["Si", 0.6611, 0.3292, 0.6101], ["Si", 0.8305, 0.6704, 0.6089], ["Si", 0.8319, 0.169, 0.6069], ["C", 0.1622, 0.6677, 0.5953], ["C", 0.3325, 0.9999, 0.5959], ["C", 0.1658, 0.1687, 0.5928], ["C", 0.333, 0.5016, 0.5945], ["C", 0.4981, 0.8344, 0.5925], ["C", 0.4994, 0.3374, 0.5946], ["C", 0.6646, 0.6681, 0.5937], ["C", 0.8332, 0.0008, 0.5943], ["C", 0.6644, 0.1662, 0.5938], ["C", 0.8252, 0.4994, 0.5945], ["C", 0.0014, 0.8355, 0.5946], ["C", 0.9988, 0.3367, 0.594], ["Si", 0.1651, 0.6668, 0.5526], ["Si", 0.3329, 0.9989, 0.5518], ["Si", 0.1663, 0.167, 0.5508], ["Si", 0.3338, 0.5007, 0.5523], ["Si", 0.5001, 0.8336, 0.5514], ["Si", 0.501, 0.3353, 0.5518], ["Si", 0.6661, 0.6667, 0.5522], ["Si", 0.833, 0.9996, 0.552], ["Si", 0.6665, 0.1666, 0.552], ["Si", 0.8315, 0.4996, 0.5526], ["Si", 0.0001, 0.833, 0.5525], ["Si", 0.9997, 0.3346, 0.552], ["C", 0.1667, 0.5, 0.5382], ["C", 0.3333, 0.8333, 0.5382], ["C", 0.1667, 1.0, 0.5382], ["C", 0.3333, 0.3333, 0.5382], ["C", 0.5, 0.6667, 0.5382], ["C", 0.5, 0.1667, 0.5382], ["C", 0.6667, 0.5, 0.5382], ["C", 0.8333, 0.8333, 0.5382], ["C", 0.6667, 1.0, 0.5382], ["C", 0.8333, 0.3333, 0.5382], ["C", 0.0, 0.6667, 0.5382], ["C", 0.0, 0.1667, 0.5382], ["Si", 0.1667, 0.5, 0.4962], ["Si", 0.3333, 0.8333, 0.4962], ["Si", 0.1667, 1.0, 0.4962], ["Si", 0.3333, 0.3333, 0.4962], ["Si", 0.5, 0.6667, 0.4962], ["Si", 0.5, 0.1667, 0.4962], ["Si", 0.6667, 0.5, 0.4962], ["Si", 0.8333, 0.8333, 0.4962], ["Si", 0.6667, 1.0, 0.4962], ["Si", 0.8333, 0.3333, 0.4962], ["Si", 0.0, 0.6667, 0.4962], ["Si", 0.0, 0.1667, 0.4962], ["C", 0.1667, 0.6667, 0.4822], ["C", 0.3333, 0.0, 0.4822], ["C", 0.1667, 0.1667, 0.4822], ["C", 0.3333, 0.5, 0.4822], ["C", 0.5, 0.8333, 0.4822], ["C", 0.5, 0.3333, 0.4822], ["C", 0.6667, 0.6667, 0.4822], ["C", 0.8333, 0.0, 0.4822], ["C", 0.6667, 0.1667, 0.4822], ["C", 0.8333, 0.5, 0.4822], ["C", 0.0, 0.8333, 0.4822], ["C", 0.0, 0.3333, 0.4822], ["Si", 0.1667, 0.6667, 0.4403], ["Si", 0.3333, 0.0, 0.4403], ["Si", 0.1667, 0.1667, 0.4403], ["Si", 0.3333, 0.5, 0.4403], ["Si", 0.5, 0.8333, 0.4403], ["Si", 0.5, 0.3333, 0.4403], ["Si", 0.6667, 0.6667, 0.4403], ["Si", 0.8333, 0.0, 0.4403], ["Si", 0.6667, 0.1667, 0.4403], ["Si", 0.8333, 0.5, 0.4403], ["Si", 0.0, 0.8333, 0.4403], ["Si", 0.0, 0.3333, 0.4403], ["C", 1.0, 0.5, 0.4265], ["C", 0.1667, 0.8333, 0.4265], ["C", 0.0, 0.0, 0.4265], ["C", 0.1667, 0.3333, 0.4265], ["C", 0.3333, 0.6667, 0.4265], ["C", 0.3333, 0.1667, 0.4265], ["C", 0.5, 0.5, 0.4265], ["C", 0.6667, 0.8333, 0.4265], ["C", 0.5, 1.0, 0.4265], ["C", 0.6667, 0.3333, 0.4265], ["C", 0.8333, 0.6667, 0.4265], ["C", 0.8333, 0.1667, 0.4265], ["Si", 1.0, 0.5, 0.3845], ["Si", 0.1667, 0.8333, 0.3845], ["Si", 0.0, 0.0, 0.3845], ["Si", 0.1667, 0.3333, 0.3845], ["Si", 0.3333, 0.6667, 0.3845], ["Si", 0.3333, 0.1667, 0.3845], ["Si", 0.5, 0.5, 0.3845], ["Si", 0.6667, 0.8333, 0.3845], ["Si", 0.5, 1.0, 0.3845], ["Si", 0.6667, 0.3333, 0.3845], ["Si", 0.8333, 0.6667, 0.3845], ["Si", 0.8333, 0.1667, 0.3845], ["C", 0.1667, 0.6667, 0.3705], ["C", 0.3333, 0.0, 0.3705], ["C", 0.1667, 0.1667, 0.3705], ["C", 0.3333, 0.5, 0.3705], ["C", 0.5, 0.8333, 0.3705], ["C", 0.5, 0.3333, 0.3705], ["C", 0.6667, 0.6667, 0.3705], ["C", 0.8333, 0.0, 0.3705], ["C", 0.6667, 0.1667, 0.3705], ["C", 0.8333, 0.5, 0.3705], ["C", 0.0, 0.8333, 0.3705], ["C", 0.0, 0.3333, 0.3705], ["H", 0.1667, 0.6667, 0.3468], ["H", 0.3333, 0.0, 0.3468], ["H", 0.1667, 0.1667, 0.3468], ["H", 0.3333, 0.5, 0.3468], ["H", 0.5, 0.8333, 0.3468], ["H", 0.5, 0.3333, 0.3468], ["H", 0.6667, 0.6667, 0.3468], ["H", 0.8333, 0.0, 0.3468], ["H", 0.6667, 0.1667, 0.3468], ["H", 0.8333, 0.5, 0.3468], ["H", 0.0, 0.8333, 0.3468], ["H", 0.0, 0.3333, 0.3468], ["Si", 0.9986, 0.4953, 0.0001], ["Si", 0.1678, 0.8313, 0.0006], ["Si", 0.0027, 0.0032, 0.0014], ["Si", 0.1701, 0.3373, 0.0004], ["Si", 0.3347, 0.6666, 0.0012], ["Si", 0.3284, 0.1653, 0.0005], ["Si", 0.5021, 0.5001, 0.9997], ["Si", 0.674, 0.8352, 0.9988], ["Si", 0.4977, 0.9983, 0.9993], ["Si", 0.6668, 0.3399, 0.0003], ["Si", 0.8383, 0.6723, 0.0002], ["Si", 0.837, 0.1694, 0.0003], ["C", 0.1658, 0.6637, 0.014], ["C", 0.3335, 0.9997, 0.0139], ["C", 0.1664, 0.1687, 0.0147], ["C", 0.3389, 0.5034, 0.0141], ["C", 0.5047, 0.8351, 0.0129], ["C", 0.4981, 0.3328, 0.0139], ["C", 0.6685, 0.6671, 0.0135], ["C", 0.8341, 0.0018, 0.0141], ["C", 0.6658, 0.1685, 0.0119], ["C", 0.8355, 0.5034, 0.0136], ["C", 0.004, 0.8356, 0.0144], ["C", 0.0009, 0.3334, 0.0149], ["Si", 0.166, 0.6657, 0.056], ["Si", 0.3333, 1.0, 0.0559], ["Si", 0.1664, 0.1669, 0.0562], ["Si", 0.3347, 0.5008, 0.056], ["Si", 0.5014, 0.8338, 0.0556], ["Si", 0.4995, 0.3333, 0.056], ["Si", 0.6666, 0.6667, 0.0557], ["Si", 0.8333, 0.0004, 0.056], ["Si", 0.6661, 0.1668, 0.0553], ["Si", 0.8339, 0.5009, 0.0558], ["Si", 0.0009, 0.8336, 0.0561], ["Si", 0.0002, 0.3332, 0.0562], ["C", 0.1667, 0.5, 0.0697], ["C", 0.3333, 0.8333, 0.0697], ["C", 0.1667, 1.0, 0.0697], ["C", 0.3333, 0.3333, 0.0697], ["C", 0.5, 0.6667, 0.0697], ["C", 0.5, 0.1667, 0.0697], ["C", 0.6667, 0.5, 0.0697], ["C", 0.8333, 0.8333, 0.0697], ["C", 0.6667, 1.0, 0.0697], ["C", 0.8333, 0.3333, 0.0697], ["C", 0.0, 0.6667, 0.0697], ["C", 0.0, 0.1667, 0.0697], ["Si", 0.1667, 0.5, 0.1117], ["Si", 0.3333, 0.8333, 0.1117], ["Si", 0.1667, 1.0, 0.1117], ["Si", 0.3333, 0.3333, 0.1117], ["Si", 0.5, 0.6667, 0.1117], ["Si", 0.5, 0.1667, 0.1117], ["Si", 0.6667, 0.5, 0.1117], ["Si", 0.8333, 0.8333, 0.1117], ["Si", 0.6667, 1.0, 0.1117], ["Si", 0.8333, 0.3333, 0.1117], ["Si", 0.0, 0.6667, 0.1117], ["Si", 0.0, 0.1667, 0.1117], ["C", 0.1667, 0.6667, 0.1257], ["C", 0.3333, 0.0, 0.1257], ["C", 0.1667, 0.1667, 0.1257], ["C", 0.3333, 0.5, 0.1257], ["C", 0.5, 0.8333, 0.1257], ["C", 0.5, 0.3333, 0.1257], ["C", 0.6667, 0.6667, 0.1257], ["C", 0.8333, 0.0, 0.1257], ["C", 0.6667, 0.1667, 0.1257], ["C", 0.8333, 0.5, 0.1257], ["C", 0.0, 0.8333, 0.1257], ["C", 0.0, 0.3333, 0.1257], ["Si", 0.1667, 0.6667, 0.1676], ["Si", 0.3333, 0.0, 0.1676], ["Si", 0.1667, 0.1667, 0.1676], ["Si", 0.3333, 0.5, 0.1676], ["Si", 0.5, 0.8333, 0.1676], ["Si", 0.5, 0.3333, 0.1676], ["Si", 0.6667, 0.6667, 0.1676], ["Si", 0.8333, 0.0, 0.1676], ["Si", 0.6667, 0.1667, 0.1676], ["Si", 0.8333, 0.5, 0.1676], ["Si", 0.0, 0.8333, 0.1676], ["Si", 0.0, 0.3333, 0.1676], ["C", 1.0, 0.5, 0.1814], ["C", 0.1667, 0.8333, 0.1814], ["C", 0.0, 0.0, 0.1814], ["C", 0.1667, 0.3333, 0.1814], ["C", 0.3333, 0.6667, 0.1814], ["C", 0.3333, 0.1667, 0.1814], ["C", 0.5, 0.5, 0.1814], ["C", 0.6667, 0.8333, 0.1814], ["C", 0.5, 1.0, 0.1814], ["C", 0.6667, 0.3333, 0.1814], ["C", 0.8333, 0.6667, 0.1814], ["C", 0.8333, 0.1667, 0.1814], ["Si", 1.0, 0.5, 0.2234], ["Si", 0.1667, 0.8333, 0.2234], ["Si", 0.0, 0.0, 0.2234], ["Si", 0.1667, 0.3333, 0.2234], ["Si", 0.3333, 0.6667, 0.2234], ["Si", 0.3333, 0.1667, 0.2234], ["Si", 0.5, 0.5, 0.2234], ["Si", 0.6667, 0.8333, 0.2234], ["Si", 0.5, 1.0, 0.2234], ["Si", 0.6667, 0.3333, 0.2234], ["Si", 0.8333, 0.6667, 0.2234], ["Si", 0.8333, 0.1667, 0.2234], ["C", 0.1667, 0.6667, 0.2374], ["C", 0.3333, 0.0, 0.2374], ["C", 0.1667, 0.1667, 0.2374], ["C", 0.3333, 0.5, 0.2374], ["C", 0.5, 0.8333, 0.2374], ["C", 0.5, 0.3333, 0.2374], ["C", 0.6667, 0.6667, 0.2374], ["C", 0.8333, 0.0, 0.2374], ["C", 0.6667, 0.1667, 0.2374], ["C", 0.8333, 0.5, 0.2374], ["C", 0.0, 0.8333, 0.2374], ["C", 0.0, 0.3333, 0.2374], ["H", 0.1667, 0.6667, 0.2611], ["H", 0.3333, 0.0, 0.2611], ["H", 0.1667, 0.1667, 0.2611], ["H", 0.3333, 0.5, 0.2611], ["H", 0.5, 0.8333, 0.2611], ["H", 0.5, 0.3333, 0.2611], ["H", 0.6667, 0.6667, 0.2611], ["H", 0.8333, 0.0, 0.2611], ["H", 0.6667, 0.1667, 0.2611], ["H", 0.8333, 0.5, 0.2611], ["H", 0.0, 0.8333, 0.2611], ["H", 0.0, 0.3333, 0.2611], ["O", 0.3111, 0.1594, 0.965], ["O", 0.0349, 0.3347, 0.9192], ["O", 0.7885, 0.6314, 0.8585], ["Nd", 0.5301, 0.289, 0.7794], ["Si", 0.388, 0.7938, 0.7175], ["Si", 0.9146, 0.5038, 0.6779], ["O", 0.2501, 0.8732, 0.8386], ["O", 0.8959, 0.3531, 0.6909], ["Nd", 0.0765, 0.393, 0.8184], ["Nd", 0.5395, 0.0869, 0.9043], ["Si", 0.8492, 0.1935, 0.6778], ["O", 0.4947, 0.8898, 0.7436], ["O", 0.2131, 0.2326, 0.9138], ["O", 0.7932, 0.303, 0.9188], ["O", 0.5144, 0.5161, 0.6459], ["O", 0.7084, 0.3722, 0.8752], ["O", 0.5074, 0.4565, 0.8695], ["O", 0.7688, 0.5004, 0.6897], ["O", 0.9175, 0.3081, 0.8646], ["Si", 0.9799, 0.9307, 0.7218], ["Si", 0.6519, 0.8899, 0.8609], ["O", 0.1588, 0.4173, 0.7698], ["O", 0.6362, 0.2993, 0.6448], ["Nd", 0.4691, 0.7256, 0.7879], ["Nd", 0.0827, 0.8088, 0.8918], ["Nd", 0.6886, 0.6714, 0.6817], ["O", 0.499, 0.974, 0.6445], ["O", 0.6857, 0.542, 0.9151], ["O", 0.3959, 0.2406, 0.7298], ["O", 0.8441, 0.1828, 0.9639], ["O", 0.0996, 0.0956, 0.7322], ["O", 0.4793, 0.2865, 0.9227], ["Si", 0.1336, 0.0851, 0.8318], ["Si", 0.9198, 0.3268, 0.9428], ["Si", 0.1555, 0.7424, 0.8152], ["O", 0.8316, 0.173, 0.6425], ["O", 0.816, 0.9639, 0.8439], ["O", 0.6997, 0.0943, 0.6948], ["Si", 0.1022, 0.1744, 0.6632], ["Nd", 0.2771, 0.4857, 0.9222], ["O", 0.9813, 0.5604, 0.8941], ["O", 0.9904, 0.988, 0.9654], ["O", 0.2742, 0.6331, 0.7295], ["O", 0.1716, 0.8423, 0.6473], ["O", 0.8401, 0.1764, 0.8023], ["Si", 0.1487, 0.8115, 0.6833], ["O", 0.5568, 0.7182, 0.8656], ["O", 0.8994, 0.8698, 0.9146], ["O", 0.5104, 0.4933, 0.9622], ["Si", 0.3843, 0.0424, 0.8301], ["O", 0.6693, 0.3674, 0.9643], ["O", 0.2365, 0.6567, 0.8079], ["O", 0.6422, 0.8317, 0.6433], ["O", 0.2801, 0.0214, 0.9146], ["O", 0.2845, 0.5017, 0.8707], ["O", 0.443, 0.5532, 0.7541], ["Si", 0.8299, 0.5999, 0.8247], ["O", 0.4753, 0.0936, 0.8599], ["O", 0.6833, 0.9831, 0.8905], ["O", 0.8239, 0.893, 0.7098], ["O", 0.3059, 0.8695, 0.6998], ["Si", 0.3032, 0.1682, 0.9288], ["O", 0.0239, 0.0283, 0.643], ["O", 0.3245, 0.8, 0.9146], ["Si", 0.856, 0.8462, 0.9487], ["O", 0.056, 0.6425, 0.6912], ["O", 0.2377, 0.1824, 0.6812], ["O", 0.183, 0.3564, 0.9658], ["Si", 0.5943, 0.4291, 0.9415], ["Si", 0.7569, 0.0131, 0.8138], ["O", 0.7186, 0.9128, 0.7845], ["O", 0.4706, 0.971, 0.9624], ["O", 0.6529, 0.2411, 0.7443], ["O", 0.4684, 0.0674, 0.7993], ["Si", 0.4363, 0.5492, 0.8547], ["O", 0.8464, 0.6982, 0.9639], ["O", 0.1094, 0.2176, 0.8403], ["O", 0.0777, 0.9814, 0.8608], ["O", 0.8367, 0.6945, 0.6439], ["O", 0.7058, 0.8388, 0.9625], ["O", 0.1204, 0.8151, 0.7874], ["O", 0.9831, 0.4723, 0.9637], ["Si", 0.9907, 0.854, 0.7859], ["O", 0.4266, 0.5362, 0.8196], ["O", 0.3483, 0.6885, 0.6427], ["O", 0.1831, 0.8209, 0.9641], ["O", 0.9472, 0.8365, 0.7519], ["Nd", 0.5786, 0.2424, 0.6956], ["O", 0.8534, 0.7362, 0.8048], ["Si", 0.3247, 0.8208, 0.9492], ["Si", 0.6691, 0.4998, 0.8793], ["Nd", 0.7399, 0.0841, 0.747], ["O", 0.0458, 0.0108, 0.8008], ["O", 0.4935, 0.7869, 0.6909], ["Si", 0.2479, 0.2242, 0.7171], ["O", 0.9671, 0.5008, 0.6437], ["O", 0.5909, 0.9342, 0.8311], ["O", 0.3329, 0.6819, 0.9645], ["O", 0.1606, 0.3185, 0.6427], ["O", 0.7189, 0.4512, 0.8097], ["O", 0.9827, 0.168, 0.6861], ["O", 0.997, 0.6235, 0.8299], ["Nd", 0.9784, 0.1248, 0.8872], ["Si", 0.4938, 0.8257, 0.6564], ["O", 0.2426, 0.373, 0.717], ["Si", 0.276, 0.4887, 0.7436], ["Si", 0.8682, 0.3947, 0.8864], ["O", 0.0625, 0.8855, 0.6971], ["O", 0.3034, 0.1397, 0.8244]]}, "structure_after_r2scan": {"lattice_angstrom": [[9.228, 5.328, 0.0], [-9.228, 5.328, 0.0], [0.0, 0.0, 45.081]], "sites_fractional": [["Si", 0.9892, 0.4978, 0.6084], ["Si", 0.1626, 0.8304, 0.6107], ["Si", 0.001, 0.0004, 0.6076], ["Si", 0.1664, 0.3349, 0.607], ["Si", 0.3305, 0.6657, 0.6067], ["Si", 0.3336, 0.1682, 0.6008], ["Si", 0.5014, 0.5042, 0.6105], ["Si", 0.6641, 0.8314, 0.6063], ["Si", 0.5025, 0.9977, 0.6084], ["Si", 0.6597, 0.3257, 0.6108], ["Si", 0.8314, 0.669, 0.6087], ["Si", 0.8321, 0.1668, 0.6072], ["C", 0.1616, 0.665, 0.5952], ["C", 0.3326, 0.9981, 0.5961], ["C", 0.166, 0.1671, 0.5928], ["C", 0.3329, 0.5, 0.5944], ["C", 0.498, 0.8326, 0.5925], ["C", 0.4992, 0.3354, 0.5947], ["C", 0.6655, 0.667, 0.5936], ["C", 0.8333, 0.9994, 0.5943], ["C", 0.6649, 0.1643, 0.5941], ["C", 0.825, 0.4975, 0.5946], ["C", 0.0018, 0.8346, 0.5946], ["C", 0.9988, 0.3347, 0.5942], ["Si", 0.1648, 0.666, 0.5527], ["Si", 0.3331, 0.9989, 0.552], ["Si", 0.1664, 0.1668, 0.5509], ["Si", 0.3337, 0.5003, 0.5524], ["Si", 0.5003, 0.8334, 0.5515], ["Si", 0.5008, 0.3349, 0.552], ["Si", 0.6662, 0.6664, 0.5523], ["Si", 0.833, 0.9991, 0.5522], ["Si", 0.6666, 0.1662, 0.5524], ["Si", 0.8312, 0.499, 0.5528], ["Si", 0.0002, 0.8329, 0.5526], ["Si", 0.9998, 0.3343, 0.5523], ["C", 0.1667, 0.5, 0.5382], ["C", 0.3333, 0.8333, 0.5382], ["C", 0.1667, 1.0, 0.5382], ["C", 0.3333, 0.3333, 0.5382], ["C", 0.5, 0.6667, 0.5382], ["C", 0.5, 0.1667, 0.5382], ["C", 0.6667, 0.5, 0.5382], ["C", 0.8333, 0.8333, 0.5382], ["C", 0.6667, 1.0, 0.5382], ["C", 0.8333, 0.3333, 0.5382], ["C", 0.0, 0.6667, 0.5382], ["C", 0.0, 0.1667, 0.5382], ["Si", 0.1667, 0.5, 0.4962], ["Si", 0.3333, 0.8333, 0.4962], ["Si", 0.1667, 1.0, 0.4962], ["Si", 0.3333, 0.3333, 0.4962], ["Si", 0.5, 0.6667, 0.4962], ["Si", 0.5, 0.1667, 0.4962], ["Si", 0.6667, 0.5, 0.4962], ["Si", 0.8333, 0.8333, 0.4962], ["Si", 0.6667, 1.0, 0.4962], ["Si", 0.8333, 0.3333, 0.4962], ["Si", 0.0, 0.6667, 0.4962], ["Si", 0.0, 0.1667, 0.4962], ["C", 0.1667, 0.6667, 0.4822], ["C", 0.3333, 0.0, 0.4822], ["C", 0.1667, 0.1667, 0.4822], ["C", 0.3333, 0.5, 0.4822], ["C", 0.5, 0.8333, 0.4822], ["C", 0.5, 0.3333, 0.4822], ["C", 0.6667, 0.6667, 0.4822], ["C", 0.8333, 0.0, 0.4822], ["C", 0.6667, 0.1667, 0.4822], ["C", 0.8333, 0.5, 0.4822], ["C", 0.0, 0.8333, 0.4822], ["C", 0.0, 0.3333, 0.4822], ["Si", 0.1667, 0.6667, 0.4403], ["Si", 0.3333, 0.0, 0.4403], ["Si", 0.1667, 0.1667, 0.4403], ["Si", 0.3333, 0.5, 0.4403], ["Si", 0.5, 0.8333, 0.4403], ["Si", 0.5, 0.3333, 0.4403], ["Si", 0.6667, 0.6667, 0.4403], ["Si", 0.8333, 0.0, 0.4403], ["Si", 0.6667, 0.1667, 0.4403], ["Si", 0.8333, 0.5, 0.4403], ["Si", 0.0, 0.8333, 0.4403], ["Si", 0.0, 0.3333, 0.4403], ["C", 1.0, 0.5, 0.4265], ["C", 0.1667, 0.8333, 0.4265], ["C", 0.0, 0.0, 0.4265], ["C", 0.1667, 0.3333, 0.4265], ["C", 0.3333, 0.6667, 0.4265], ["C", 0.3333, 0.1667, 0.4265], ["C", 0.5, 0.5, 0.4265], ["C", 0.6667, 0.8333, 0.4265], ["C", 0.5, 1.0, 0.4265], ["C", 0.6667, 0.3333, 0.4265], ["C", 0.8333, 0.6667, 0.4265], ["C", 0.8333, 0.1667, 0.4265], ["Si", 1.0, 0.5, 0.3845], ["Si", 0.1667, 0.8333, 0.3845], ["Si", 0.0, 0.0, 0.3845], ["Si", 0.1667, 0.3333, 0.3845], ["Si", 0.3333, 0.6667, 0.3845], ["Si", 0.3333, 0.1667, 0.3845], ["Si", 0.5, 0.5, 0.3845], ["Si", 0.6667, 0.8333, 0.3845], ["Si", 0.5, 1.0, 0.3845], ["Si", 0.6667, 0.3333, 0.3845], ["Si", 0.8333, 0.6667, 0.3845], ["Si", 0.8333, 0.1667, 0.3845], ["C", 0.1667, 0.6667, 0.3705], ["C", 0.3333, 0.0, 0.3705], ["C", 0.1667, 0.1667, 0.3705], ["C", 0.3333, 0.5, 0.3705], ["C", 0.5, 0.8333, 0.3705], ["C", 0.5, 0.3333, 0.3705], ["C", 0.6667, 0.6667, 0.3705], ["C", 0.8333, 0.0, 0.3705], ["C", 0.6667, 0.1667, 0.3705], ["C", 0.8333, 0.5, 0.3705], ["C", 0.0, 0.8333, 0.3705], ["C", 0.0, 0.3333, 0.3705], ["H", 0.1667, 0.6667, 0.3468], ["H", 0.3333, 0.0, 0.3468], ["H", 0.1667, 0.1667, 0.3468], ["H", 0.3333, 0.5, 0.3468], ["H", 0.5, 0.8333, 0.3468], ["H", 0.5, 0.3333, 0.3468], ["H", 0.6667, 0.6667, 0.3468], ["H", 0.8333, 0.0, 0.3468], ["H", 0.6667, 0.1667, 0.3468], ["H", 0.8333, 0.5, 0.3468], ["H", 0.0, 0.8333, 0.3468], ["H", 0.0, 0.3333, 0.3468], ["Si", 0.9985, 0.4938, 0.9998], ["Si", 0.1676, 0.8302, 0.0005], ["Si", 0.0027, 0.002, 0.0013], ["Si", 0.1688, 0.3348, 0.0004], ["Si", 0.3344, 0.6651, 0.0009], ["Si", 0.3282, 0.1642, 0.0005], ["Si", 0.5022, 0.4982, 0.9991], ["Si", 0.6741, 0.8342, 0.9984], ["Si", 0.4976, 0.9971, 0.9988], ["Si", 0.6673, 0.3382, 0.0003], ["Si", 0.8381, 0.671, 0.9999], ["Si", 0.8375, 0.1684, 0.0002], ["C", 0.1657, 0.6624, 0.0139], ["C", 0.3338, 0.999, 0.0137], ["C", 0.1664, 0.1672, 0.0149], ["C", 0.3388, 0.5021, 0.0137], ["C", 0.5045, 0.834, 0.0126], ["C", 0.4983, 0.3315, 0.0138], ["C", 0.6679, 0.6656, 0.0132], ["C", 0.8341, 0.0009, 0.0141], ["C", 0.6659, 0.1669, 0.0117], ["C", 0.8359, 0.5025, 0.0135], ["C", 0.004, 0.8343, 0.0144], ["C", 0.0006, 0.3324, 0.015], ["Si", 0.1658, 0.6652, 0.0558], ["Si", 0.3334, 0.9998, 0.0557], ["Si", 0.1662, 0.1666, 0.0561], ["Si", 0.3348, 0.5006, 0.0557], ["Si", 0.5015, 0.8336, 0.0553], ["Si", 0.4994, 0.3331, 0.0557], ["Si", 0.6664, 0.6663, 0.0554], ["Si", 0.8333, 0.0003, 0.0558], ["Si", 0.6659, 0.1663, 0.0551], ["Si", 0.8341, 0.5009, 0.0556], ["Si", 0.001, 0.8333, 0.056], ["Si", 0.0001, 0.333, 0.0561], ["C", 0.1667, 0.5, 0.0697], ["C", 0.3333, 0.8333, 0.0697], ["C", 0.1667, 1.0, 0.0697], ["C", 0.3333, 0.3333, 0.0697], ["C", 0.5, 0.6667, 0.0697], ["C", 0.5, 0.1667, 0.0697], ["C", 0.6667, 0.5, 0.0697], ["C", 0.8333, 0.8333, 0.0697], ["C", 0.6667, 1.0, 0.0697], ["C", 0.8333, 0.3333, 0.0697], ["C", 0.0, 0.6667, 0.0697], ["C", 0.0, 0.1667, 0.0697], ["Si", 0.1667, 0.5, 0.1117], ["Si", 0.3333, 0.8333, 0.1117], ["Si", 0.1667, 1.0, 0.1117], ["Si", 0.3333, 0.3333, 0.1117], ["Si", 0.5, 0.6667, 0.1117], ["Si", 0.5, 0.1667, 0.1117], ["Si", 0.6667, 0.5, 0.1117], ["Si", 0.8333, 0.8333, 0.1117], ["Si", 0.6667, 1.0, 0.1117], ["Si", 0.8333, 0.3333, 0.1117], ["Si", 0.0, 0.6667, 0.1117], ["Si", 0.0, 0.1667, 0.1117], ["C", 0.1667, 0.6667, 0.1257], ["C", 0.3333, 0.0, 0.1257], ["C", 0.1667, 0.1667, 0.1257], ["C", 0.3333, 0.5, 0.1257], ["C", 0.5, 0.8333, 0.1257], ["C", 0.5, 0.3333, 0.1257], ["C", 0.6667, 0.6667, 0.1257], ["C", 0.8333, 0.0, 0.1257], ["C", 0.6667, 0.1667, 0.1257], ["C", 0.8333, 0.5, 0.1257], ["C", 0.0, 0.8333, 0.1257], ["C", 0.0, 0.3333, 0.1257], ["Si", 0.1667, 0.6667, 0.1676], ["Si", 0.3333, 0.0, 0.1676], ["Si", 0.1667, 0.1667, 0.1676], ["Si", 0.3333, 0.5, 0.1676], ["Si", 0.5, 0.8333, 0.1676], ["Si", 0.5, 0.3333, 0.1676], ["Si", 0.6667, 0.6667, 0.1676], ["Si", 0.8333, 0.0, 0.1676], ["Si", 0.6667, 0.1667, 0.1676], ["Si", 0.8333, 0.5, 0.1676], ["Si", 0.0, 0.8333, 0.1676], ["Si", 0.0, 0.3333, 0.1676], ["C", 1.0, 0.5, 0.1814], ["C", 0.1667, 0.8333, 0.1814], ["C", 0.0, 0.0, 0.1814], ["C", 0.1667, 0.3333, 0.1814], ["C", 0.3333, 0.6667, 0.1814], ["C", 0.3333, 0.1667, 0.1814], ["C", 0.5, 0.5, 0.1814], ["C", 0.6667, 0.8333, 0.1814], ["C", 0.5, 1.0, 0.1814], ["C", 0.6667, 0.3333, 0.1814], ["C", 0.8333, 0.6667, 0.1814], ["C", 0.8333, 0.1667, 0.1814], ["Si", 1.0, 0.5, 0.2234], ["Si", 0.1667, 0.8333, 0.2234], ["Si", 0.0, 0.0, 0.2234], ["Si", 0.1667, 0.3333, 0.2234], ["Si", 0.3333, 0.6667, 0.2234], ["Si", 0.3333, 0.1667, 0.2234], ["Si", 0.5, 0.5, 0.2234], ["Si", 0.6667, 0.8333, 0.2234], ["Si", 0.5, 1.0, 0.2234], ["Si", 0.6667, 0.3333, 0.2234], ["Si", 0.8333, 0.6667, 0.2234], ["Si", 0.8333, 0.1667, 0.2234], ["C", 0.1667, 0.6667, 0.2374], ["C", 0.3333, 0.0, 0.2374], ["C", 0.1667, 0.1667, 0.2374], ["C", 0.3333, 0.5, 0.2374], ["C", 0.5, 0.8333, 0.2374], ["C", 0.5, 0.3333, 0.2374], ["C", 0.6667, 0.6667, 0.2374], ["C", 0.8333, 0.0, 0.2374], ["C", 0.6667, 0.1667, 0.2374], ["C", 0.8333, 0.5, 0.2374], ["C", 0.0, 0.8333, 0.2374], ["C", 0.0, 0.3333, 0.2374], ["H", 0.1667, 0.6667, 0.2611], ["H", 0.3333, 0.0, 0.2611], ["H", 0.1667, 0.1667, 0.2611], ["H", 0.3333, 0.5, 0.2611], ["H", 0.5, 0.8333, 0.2611], ["H", 0.5, 0.3333, 0.2611], ["H", 0.6667, 0.6667, 0.2611], ["H", 0.8333, 0.0, 0.2611], ["H", 0.6667, 0.1667, 0.2611], ["H", 0.8333, 0.5, 0.2611], ["H", 0.0, 0.8333, 0.2611], ["H", 0.0, 0.3333, 0.2611], ["O", 0.3101, 0.1588, 0.9651], ["O", 0.0369, 0.3344, 0.9184], ["O", 0.7678, 0.5995, 0.8546], ["Nd", 0.5081, 0.2179, 0.7803], ["Si", 0.3799, 0.7691, 0.7172], ["Si", 0.9063, 0.4968, 0.6774], ["O", 0.2048, 0.8215, 0.8406], ["O", 0.8744, 0.34, 0.6902], ["Nd", 0.0383, 0.3553, 0.8147], ["Nd", 0.5397, 0.087, 0.9036], ["Si", 0.8478, 0.1837, 0.6782], ["O", 0.4869, 0.8617, 0.7435], ["O", 0.2143, 0.2296, 0.9138], ["O", 0.7943, 0.2989, 0.9186], ["O", 0.5155, 0.5163, 0.6457], ["O", 0.6967, 0.348, 0.875], ["O", 0.4988, 0.4419, 0.8722], ["O", 0.7619, 0.4959, 0.6899], ["O", 0.9164, 0.2983, 0.864], ["Si", 0.9842, 0.9207, 0.7218], ["Si", 0.6564, 0.8809, 0.8655], ["O", 0.0998, 0.3779, 0.7646], ["O", 0.6321, 0.2928, 0.6454], ["Nd", 0.448, 0.7217, 0.7922], ["Nd", 0.089, 0.8079, 0.8932], ["Nd", 0.69, 0.6692, 0.6799], ["O", 0.4993, 0.9682, 0.6449], ["O", 0.6916, 0.5315, 0.9144], ["O", 0.4017, 0.2208, 0.7293], ["O", 0.8458, 0.1812, 0.9638], ["O", 0.1058, 0.084, 0.7326], ["O", 0.4812, 0.2791, 0.923], ["Si", 0.1213, 0.0612, 0.8312], ["Si", 0.9219, 0.3241, 0.9424], ["Si", 0.1194, 0.6923, 0.8154], ["O", 0.8335, 0.1666, 0.6429], ["O", 0.8157, 0.9508, 0.8463], ["O", 0.6997, 0.0773, 0.6948], ["Si", 0.1064, 0.1743, 0.6638], ["Nd", 0.2778, 0.4817, 0.9236], ["O", 0.9709, 0.5552, 0.8911], ["O", 0.9904, 0.986, 0.9654], ["O", 0.2568, 0.6091, 0.7268], ["O", 0.171, 0.8345, 0.647], ["O", 0.8185, 0.1423, 0.802], ["Si", 0.1487, 0.8007, 0.6828], ["O", 0.5682, 0.7145, 0.8759], ["O", 0.9031, 0.869, 0.9145], ["O", 0.5108, 0.4895, 0.9613], ["Si", 0.349, 0.9866, 0.8312], ["O", 0.6713, 0.3649, 0.9643], ["O", 0.207, 0.6121, 0.8089], ["O", 0.6426, 0.8271, 0.6433], ["O", 0.2821, 0.0172, 0.9156], ["O", 0.2914, 0.5032, 0.8739], ["O", 0.3951, 0.5318, 0.7629], ["Si", 0.7945, 0.5529, 0.8212], ["O", 0.4415, 0.0435, 0.8605], ["O", 0.6933, 0.994, 0.8921], ["O", 0.8291, 0.8898, 0.7098], ["O", 0.3053, 0.8516, 0.6988], ["Si", 0.3039, 0.165, 0.929], ["O", 0.0253, 0.0287, 0.6433], ["O", 0.3156, 0.7934, 0.9143], ["Si", 0.8566, 0.8453, 0.9485], ["O", 0.0491, 0.6323, 0.6908], ["O", 0.2401, 0.1773, 0.6813], ["O", 0.1774, 0.349, 0.9658], ["Si", 0.5968, 0.4245, 0.9411], ["Si", 0.7446, 0.9815, 0.8155], ["O", 0.7036, 0.8812, 0.7863], ["O", 0.4699, 0.9688, 0.9616], ["O", 0.6483, 0.1996, 0.7459], ["O", 0.4293, 0.988, 0.8008], ["Si", 0.4472, 0.5558, 0.8595], ["O", 0.8463, 0.697, 0.9637], ["O", 0.1043, 0.2015, 0.8365], ["O", 0.0794, 0.9778, 0.8627], ["O", 0.84, 0.6915, 0.6439], ["O", 0.7061, 0.8379, 0.9621], ["O", 0.1009, 0.7777, 0.7876], ["O", 0.9835, 0.4699, 0.9634], ["Si", 0.9724, 0.8179, 0.7855], ["O", 0.4648, 0.5752, 0.825], ["O", 0.3482, 0.6848, 0.6427], ["O", 0.1826, 0.8183, 0.9641], ["O", 0.9457, 0.8212, 0.7509], ["Nd", 0.5963, 0.237, 0.6983], ["O", 0.8276, 0.6888, 0.8001], ["Si", 0.323, 0.8184, 0.9488], ["Si", 0.6621, 0.4808, 0.879], ["Nd", 0.7321, 0.0402, 0.7469], ["O", 0.0205, 0.969, 0.8026], ["O", 0.4926, 0.7699, 0.6907], ["Si", 0.2547, 0.2132, 0.7176], ["O", 0.9619, 0.4919, 0.6438], ["O", 0.5852, 0.9057, 0.8347], ["O", 0.3328, 0.6792, 0.9639], ["O", 0.165, 0.3169, 0.6429], ["O", 0.6756, 0.4017, 0.808], ["O", 0.9892, 0.1729, 0.6868], ["O", 0.9559, 0.5607, 0.8245], ["Nd", 0.9879, 0.1281, 0.8859], ["Si", 0.4937, 0.8195, 0.6569], ["O", 0.2539, 0.3628, 0.7191], ["Si", 0.2454, 0.466, 0.7453], ["Si", 0.866, 0.3859, 0.8855], ["O", 0.0676, 0.8796, 0.6966], ["O", 0.2854, 0.0966, 0.8217]]}, "definitions": "The barrier for holes is the channel's valence edge less the insulator's, and that for electrons is the insulator's conduction edge less the channel's. By our own rule, the glass's valence edge passes over one filled level for every 20 anions, which in oxides usually puts it 0.2 to 0.7 eV under the highest, and with nitrogen can put it further. Its conduction edge passes over up to as many empty levels that are spread over fewer than ten atoms.", "run_times": ["r²SCAN and HSE06 on the channel's crystal in our DFT code (8 atoms): 8 s on 16 vCPUs (Intel Xeon).", "melt, quench and vibrations of the glass with PET-MAD, 6 runs (114 atoms): 889 to 2,690 s each on 4 vCPUs (AMD EPYC, Intel Xeon).", "r²SCAN relaxation of the glass in our DFT code, 6 runs (114 atoms): 213 to 522 s each on 16 vCPUs (AMD EPYC, Intel Xeon).", "levels of the glass in our DFT code, once with HSE06 and twice with dielectric-dependent PBE0, 6 runs (114 atoms): 243 to 444 s each on 16 vCPUs (AMD EPYC, Intel Xeon).", "melt and quench of the insulator on the channel with PET-MAD, 10 runs (277 atoms): 1,425 to 2,249 s each on 16 vCPUs (AMD EPYC).", "r²SCAN relaxation of the stack in our DFT code, 10 runs (373 atoms): 254 to 602 s each on 16 vCPUs (Intel Xeon)."]}